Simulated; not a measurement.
{"material": "amorphous SiO₂/largely crystalline HfO₂ with an oxide layer of 50% Nb and 50% Sc, at 10.9×10¹⁴ cations/cm²", "family": "thinner and thicker dipole layers between amorphous silica and largely crystalline hafnia", "design": {"dopant": "Nb", "codopant": "Sc", "share": 50, "cations": 12}, "added_cations_1e14_per_cm2": {"Nb": 5.44, "Sc": 5.44}, "method": "Learned potentials made this structure. NEP89 quenched the two films, and PET-MAD relaxed them, and then, with every mass set to 25 u, melted the middle of the stack at 5000 K, held it at 3200 K for 4.5 ps, cooled it to 1400 K in 9 ps and then to 100 K, and relaxed it. r²SCAN at 500 eV (PAW, Γ point, dipole correction) then relaxed it for up to 12 steps, towards 0.12 eV/Å. Atoms tagged 0 stayed where the potentials put them, and those tagged 2 moved as one body. The undoped stacks' and crystalline oxides' values were calculated beforehand in the DFT code, with the same PAW files. A threshold shift is the vacuum step of a blank, which is the same stack with a layer of HfO₂, less this stack's. The blank's layer has as many cations as this one. What HSE06 adds to the blank is taken from a blank with eight. No cell was tested for whether bonds still join the silica to the hafnia.", "check_against_measurements": "At this dose the method failed its check. With La, Al and Y, mean shifts from the blank were 0.37 V off, where predicting no shift gives 0.29, though the three came out in the measured order. From the stack with no layer, which wasn't the check's zero, they were 0.20 V off. The measured values were interpolated or scaled from other doses, and the other elements and quantities are unchecked at this one. No measured shift was compared for Nb. Measured with Sc alone, in other stacks: −0.05 V for a whole film of its oxide, with fixed charge taken out (Adachi et al., ECS Transactions 11(4), 157, 2007).", "limits": "There is no silicon channel, gate metal or fixed charge, and the layer was put at the interface by hand. The potentials have no explicit long-range electrostatics. PET-MAD's energies favour large dipoles more than r²SCAN's do, so it probably exaggerates differences between layers. The slab's free faces can set its gap. The melt's height is fixed by an assumed volume for each oxide, which the added thickness mostly repeats.", "note": "This is one small glass. Its step scatters from glass to glass by 0.6 to 1.2 V, depending on the layer, so only the mean of many is a prediction. A state's shares are as the DFT code divides it among the atoms, and another division would give other shares.", "zero_of_the_shifts": "The blank only adds HfO₂ to HfO₂, which should shift nothing, yet its vacuum step lies 0.41 ± 0.05 V from that of the stack with no layer, for an unknown cause. So the zero of these shifts is unsure by about that much, and those from the blank were mostly more negative than the measured ones. This layer's mean shift is negative from the blank and positive from the stack with no layer, so the calculation doesn't show which way it moves a threshold.", "threshold_shift_of_all_cells_V": {"mean": -0.199, "standard_error": 0.065, "cells": 128, "mean_from_the_stack_with_no_layer": 0.211}, "r2SCAN": {"vacuum_step_hafnia_less_silica_eV": -1.428, "slab_gap_eV": 3.461, "highest_filled_state_shares": {"O": 0.95, "Si": 0.0, "Hf": 0.05, "Sc": 0.0, "Nb": 0.0}, "lowest_empty_state_shares": {"O": 0.31, "Si": 0.01, "Hf": 0.01, "Sc": 0.05, "Nb": 0.63}, "threshold_shift_V": -0.123, "largest_force_left_eV_per_angstrom": 0.107, "dopants": {"Nb": {"effective_coordination_number": 4.69, "oxygen_bond_angstrom": 1.918, "share_of_its_oxygens_on_Si": 0.14, "share_of_its_oxygens_on_Hf": 0.62}, "Sc": {"effective_coordination_number": 4.97, "oxygen_bond_angstrom": 2.072, "share_of_its_oxygens_on_Si": 0.4, "share_of_its_oxygens_on_Hf": 0.32}}, "Si_O_Si_bridges": 42, "oxygens_on_one_Si": 12, "O_O_bonds": 0}, "structure_from_the_learned_potentials": {"cell_angstrom": [10.5, 10.5, 31.0], "elements": "O Si Si O O O Si O O O O Si O Si Si O Si Si O O O Si Si O O O O O O O O O Si O O O Si Si O O O Si O O O O Si O Si O Si O O O O Si O O Si Si O O Si Si O O Si O Si O O O Hf O O Hf O O Hf O O O Hf Hf Hf O O Hf O O Hf O O Hf O O O Hf O O O O O O Hf Hf O O O O O O O O O O O Hf Hf O O O O O O Hf Hf O O Hf O O Hf Hf Hf O O O O Hf O Hf Hf Hf O Sc Nb O O Sc O Nb O O O O O O Nb O O Sc Sc O O O O O Nb O O Nb O O Sc O Nb Sc O O", "tags": "110111100111101011111011101101111001010000000011000001100111110010010000122122112221122122111222111111122111211212221221112122122211222221111221111111111111111111111111111111111111", "positions_angstrom": [[1.755, 2.689, 9.829], [1.886, 8.091, 9.631], [0.545, 3.571, 9.088], [0.283, 1.764, 12.976], [10.124, 4.299, 10.222], [8.185, 0.938, 13.253], [4.178, 2.6, 13.316], [4.433, 6.752, 5.501], [5.133, 9.379, 5.997], [5.265, 10.249, 10.735], [4.854, 5.484, 9.745], [8.664, 4.29, 11.031], [7.976, 9.178, 10.32], [8.955, 9.348, 7.138], [2.186, 6.1, 13.837], [5.259, 4.156, 5.557], [0.449, 8.126, 12.231], [8.157, 7.803, 11.137], [1.648, 4.509, 13.933], [4.502, 2.051, 9.83], [8.594, 2.858, 11.77], [8.358, 6.497, 8.391], [3.828, 9.888, 11.384], [5.65, 2.072, 12.781], [3.356, 3.094, 11.999], [4.256, 7.725, 7.939], [8.657, 6.729, 9.987], [8.645, 5.33, 12.247], [6.817, 6.023, 8.315], [7.156, 3.041, 14.722], [6.886, 7.451, 12.091], [5.202, 8.427, 15.146], [5.643, 0.86, 9.618], [9.848, 2.943, 8.114], [9.446, 10.3, 8.352], [3.61, 6.353, 13.184], [4.066, 5.213, 5.935], [3.075, 2.18, 10.671], [5.896, 3.523, 7.968], [5.955, 1.586, 6.042], [10.474, 4.151, 5.824], [6.244, 3.152, 6.422], [1.408, 8.662, 8.175], [2.59, 8.597, 5.934], [10.284, 9.016, 6.212], [8.441, 7.936, 7.712], [6.834, 1.74, 13.843], [9.584, 0.638, 10.895], [6.064, 0.06, 6.656], [7.864, 3.404, 6.235], [1.165, 8.214, 6.642], [2.559, 4.74, 5.488], [1.379, 4.453, 7.991], [7.272, 1.09, 9.666], [2.845, 0.689, 11.313], [1.242, 4.994, 6.439], [0.971, 6.608, 6.47], [2.457, 6.579, 9.447], [9.401, 1.564, 12.23], [8.579, 0.08, 9.758], [4.406, 3.691, 14.47], [7.295, 4.27, 10.094], [9.262, 3.897, 6.899], [3.867, 6.323, 8.728], [3.105, 8.816, 10.417], [5.434, 0.229, 8.155], [4.122, 8.143, 6.34], [0.621, 8.061, 10.616], [6.134, 4.733, 9.029], [9.126, 5.378, 7.541], [7.634, 10.082, 6.498], [3.843, 5.244, 7.534], [7.789, 2.358, 19.839], [5.527, 7.659, 23.696], [5.525, 10.382, 23.502], [1.183, 3.475, 18.877], [9.026, 7.658, 23.694], [7.278, 5.172, 25.457], [6.882, 7.721, 20.233], [9.562, 7.078, 17.619], [9.029, 10.382, 23.503], [0.276, 2.732, 25.507], [9.026, 3.879, 25.084], [9.097, 5.186, 21.268], [9.053, 8.928, 18.227], [3.775, 5.173, 25.457], [9.024, 2.408, 23.694], [3.497, 7.611, 20.08], [3.775, 7.981, 25.509], [7.276, 2.731, 25.512], [8.9, 10.171, 21.363], [0.218, 0.62, 21.687], [3.065, 7.97, 18.038], [9.028, 9.128, 25.086], [0.277, 7.98, 25.509], [0.277, 10.423, 25.46], [5.516, 2.837, 17.134], [2.133, 5.007, 21.402], [8.525, 0.456, 19.582], [7.25, 6.271, 21.876], [9.024, 8.46, 20.202], [7.993, 5.981, 19.631], [7.301, 5.479, 16.833], [0.275, 5.173, 25.457], [2.027, 3.878, 25.084], [5.888, 4.296, 15.673], [4.293, 0.309, 16.839], [6.491, 3.774, 20.69], [7.276, 10.421, 25.459], [1.631, 1.03, 16.313], [7.068, 8.201, 18.219], [9.028, 5.132, 23.5], [3.643, 6.506, 21.863], [2.027, 10.381, 23.502], [5.527, 5.133, 23.501], [5.527, 2.408, 23.697], [7.093, 9.144, 21.66], [5.527, 3.879, 25.084], [7.276, 6.544, 23.984], [0.025, 2.013, 18.385], [7.333, 1.16, 21.806], [0.34, 6.015, 21.831], [2.027, 2.407, 23.694], [2.523, 5.772, 19.462], [3.776, 2.732, 25.51], [3.776, 1.292, 23.985], [2.853, 6.13, 17.242], [7.277, 7.98, 25.511], [2.025, 5.132, 23.501], [2.026, 9.128, 25.085], [1.528, 3.24, 20.785], [3.823, 0.898, 21.844], [0.275, 6.543, 23.983], [5.527, 9.129, 25.086], [0.275, 1.292, 23.984], [2.026, 7.659, 23.693], [3.776, 10.422, 25.46], [7.958, 8.062, 15.18], [4.669, 5.777, 16.708], [2.089, 0.269, 21.045], [5.058, 8.93, 20.254], [7.275, 1.293, 23.986], [3.776, 6.544, 23.983], [5.62, 0.092, 21.327], [2.178, 8.854, 20.827], [5.231, 7.372, 13.306], [0.433, 4.344, 15.365], [4.225, 9.329, 12.884], [8.231, 3.495, 18.288], [2.397, 9.905, 17.447], [9.571, 5.485, 15.126], [5.416, 5.018, 21.405], [10.136, 0.024, 15.007], [8.533, 10.473, 16.91], [10.277, 4.906, 19.33], [1.075, 9.435, 12.844], [9.289, 8.009, 12.368], [9.036, 3.281, 21.055], [10.334, 0.973, 16.77], [1.001, 6.813, 12.99], [3.482, 1.25, 14.015], [6.48, 7.297, 16.355], [8.264, 6.447, 13.771], [3.161, 3.075, 18.384], [1.304, 4.627, 17.068], [10.119, 2.744, 15.736], [3.937, 3.974, 21.557], [2.089, 6.502, 15.43], [4.449, 1.771, 18.164], [2.828, 0.519, 19.135], [2.667, 9.478, 15.302], [8.769, 5.38, 18.079], [5.32, 6.343, 19.979], [0.383, 9.801, 17.837], [1.346, 0.451, 14.018], [5.703, 1.358, 19.596], [4.32, 10.097, 14.908], [8.227, 9.98, 14.977], [6.357, 6.019, 14.471], [6.3, 0.463, 14.756]]}, "structure_after_r2SCAN": {"cell_angstrom": [10.5, 10.5, 31.0], "elements": "O Si Si O O O Si O O O O Si O Si Si O Si Si O O O Si Si O O O O O O O O O Si O O O Si Si O O O Si O O O O Si O Si O Si O O O O Si O O Si Si O O Si Si O O Si O Si O O O Hf O O Hf O O Hf O O O Hf Hf Hf O O Hf O O Hf O O Hf O O O Hf O O O O O O Hf Hf O O O O O O O O O O O Hf Hf O O O O O O Hf Hf O O Hf O O Hf Hf Hf O O O O Hf O Hf Hf Hf O Sc Nb O O Sc O Nb O O O O O O Nb O O Sc Sc O O O O O Nb O O Nb O O Sc O Nb Sc O O", "tags": "110111100111101011111011101101111001010000000011000001100111110010010000122122112221122122111222111111122111211212221221112122122211222221111221111111111111111111111111111111111111", "positions_angstrom": [[1.724, 2.64, 9.77], [1.852, 8.039, 9.6], [0.545, 3.571, 9.088], [0.258, 1.764, 12.934], [10.135, 4.32, 10.21], [8.138, 0.895, 13.112], [4.118, 2.531, 13.195], [4.433, 6.752, 5.501], [5.133, 9.379, 5.997], [5.245, 10.246, 10.692], [4.859, 5.492, 9.748], [8.67, 4.286, 10.994], [7.92, 9.19, 10.268], [8.955, 9.348, 7.138], [2.049, 6.003, 13.634], [5.259, 4.156, 5.557], [0.365, 8.102, 12.131], [8.092, 7.818, 11.09], [1.489, 4.426, 13.678], [4.49, 2.052, 9.779], [8.601, 2.85, 11.715], [8.358, 6.497, 8.391], [3.792, 9.854, 11.284], [5.592, 2.03, 12.636], [3.294, 3.064, 11.905], [4.256, 7.725, 7.939], [8.635, 6.727, 9.986], [8.652, 5.318, 12.207], [6.817, 6.023, 8.315], [7.076, 2.944, 14.589], [6.818, 7.433, 12.012], [5.104, 8.303, 14.951], [5.641, 0.873, 9.604], [9.848, 2.943, 8.114], [9.446, 10.3, 8.352], [3.46, 6.252, 12.946], [4.066, 5.213, 5.935], [3.048, 2.146, 10.587], [5.896, 3.523, 7.968], [5.955, 1.586, 6.042], [10.474, 4.151, 5.824], [6.244, 3.152, 6.422], [1.408, 8.662, 8.175], [2.59, 8.597, 5.934], [10.284, 9.016, 6.212], [8.441, 7.936, 7.712], [6.766, 1.655, 13.694], [9.594, 0.613, 10.851], [6.064, 0.06, 6.656], [7.864, 3.404, 6.235], [1.165, 8.214, 6.642], [2.559, 4.74, 5.488], [1.379, 4.453, 7.991], [7.268, 1.112, 9.654], [2.811, 0.649, 11.197], [1.242, 4.994, 6.439], [0.971, 6.608, 6.47], [2.438, 6.535, 9.421], [9.389, 1.549, 12.168], [8.561, 0.083, 9.731], [4.293, 3.618, 14.354], [7.292, 4.266, 10.085], [9.262, 3.897, 6.899], [3.867, 6.323, 8.728], [3.086, 8.761, 10.351], [5.434, 0.229, 8.155], [4.122, 8.143, 6.34], [0.548, 7.993, 10.525], [6.134, 4.733, 9.029], [9.126, 5.378, 7.541], [7.634, 10.082, 6.498], [3.843, 5.244, 7.534], [7.68, 2.223, 19.456], [5.418, 7.505, 23.345], [5.416, 10.228, 23.152], [1.072, 3.268, 18.58], [8.917, 7.504, 23.344], [7.169, 5.018, 25.106], [6.79, 7.568, 19.934], [9.501, 6.972, 17.349], [8.92, 10.228, 23.152], [0.167, 2.577, 25.156], [8.917, 3.725, 24.733], [8.992, 5.03, 20.911], [8.936, 8.804, 17.93], [3.666, 5.019, 25.107], [8.915, 2.254, 23.344], [3.394, 7.507, 19.764], [3.666, 7.827, 25.159], [7.167, 2.577, 25.162], [8.786, 10.034, 21.026], [0.098, 0.493, 21.361], [2.952, 7.852, 17.751], [8.919, 8.974, 24.735], [0.168, 7.826, 25.158], [0.168, 10.269, 25.109], [5.441, 2.729, 16.956], [2.015, 4.878, 21.061], [8.382, 0.296, 19.244], [7.138, 6.109, 21.53], [8.931, 8.322, 19.891], [7.939, 5.857, 19.286], [7.168, 5.404, 16.642], [0.166, 5.019, 25.107], [1.918, 3.724, 24.733], [5.803, 4.19, 15.53], [4.204, 0.204, 16.612], [6.374, 3.648, 20.295], [7.167, 10.267, 25.109], [1.504, 0.938, 16.079], [6.945, 8.112, 17.954], [8.919, 4.978, 23.149], [3.534, 6.366, 21.52], [1.918, 10.227, 23.152], [5.418, 4.979, 23.15], [5.418, 2.254, 23.346], [6.997, 8.996, 21.348], [5.418, 3.725, 24.734], [7.167, 6.39, 23.633], [-0.095, 1.794, 18.18], [7.228, 1.014, 21.466], [0.226, 5.876, 21.49], [1.918, 2.253, 23.344], [2.405, 5.66, 19.153], [3.667, 2.578, 25.159], [3.667, 1.138, 23.635], [2.724, 5.983, 17.006], [7.168, 7.826, 25.16], [1.916, 4.978, 23.15], [1.918, 8.974, 24.734], [1.414, 3.098, 20.487], [3.725, 0.763, 21.516], [0.166, 6.389, 23.632], [5.418, 8.975, 24.735], [0.166, 1.138, 23.634], [1.917, 7.505, 23.342], [3.667, 10.268, 25.11], [7.857, 7.941, 15.086], [4.554, 5.67, 16.507], [1.975, 0.15, 20.757], [4.956, 8.791, 19.94], [7.166, 1.139, 23.635], [3.667, 6.39, 23.632], [5.518, -0.058, 21.003], [2.074, 8.743, 20.504], [5.113, 7.226, 13.132], [0.293, 4.125, 15.104], [4.171, 9.246, 12.757], [8.175, 3.356, 17.925], [2.257, 9.784, 17.178], [9.43, 5.296, 15.094], [5.305, 4.877, 21.046], [10.068, -0.173, 14.778], [8.407, 10.383, 16.619], [10.203, 4.747, 19.013], [1.088, 9.39, 12.661], [9.206, 8.07, 12.324], [8.902, 3.129, 20.696], [10.171, 0.848, 16.52], [0.835, 6.762, 12.88], [3.439, 1.168, 13.866], [6.292, 7.191, 16.206], [8.174, 6.377, 13.729], [3.054, 2.997, 18.09], [1.192, 4.425, 16.765], [9.918, 2.551, 15.506], [3.824, 3.842, 21.2], [1.994, 6.399, 15.216], [4.322, 1.654, 17.922], [2.7, 0.447, 18.848], [2.585, 9.379, 15.088], [8.745, 5.251, 17.729], [5.217, 6.215, 19.634], [0.263, 9.655, 17.564], [1.31, 0.362, 13.894], [5.595, 1.21, 19.305], [4.261, 9.987, 14.718], [8.154, 9.824, 14.696], [6.249, 5.913, 14.288], [6.227, 0.342, 14.544]]}, "run_times": ["melt and quench of 2 cells with the learned potential PET-MAD, 64 runs (180 atoms): 2,268 to 5,567 s each on 4 vCPUs (AMD EPYC, Intel Xeon).", "r²SCAN relaxation, 128 runs (180 atoms): 93 to 1,139 s each on 16 vCPUs (AMD EPYC, Intel Xeon).", "HSE06 single point, 4 runs (180 atoms): 490 to 1,133 s each on 16 vCPUs (AMD EPYC, Intel Xeon)."]}